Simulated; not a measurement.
{"formula": "CeCuPH", "space_group": "P-3m1", "property": "relaxed structure and formation energy", "method": {"name": "r²SCAN", "program": "dft", "known_error": "On compounds other than oxides and halides in our tests, it missed measured formation enthalpies by 0.06 eV per atom and volumes by 1.6% on average. Its competing phases and elements may have used any of our builds. Put on one zero, their energies agreed within 0.13 meV per atom in nine of ten, but about one magnetic run in fifty ended in another state."}, "notes": ["A learned potential took the relaxation's first steps, and DFT finished it. No distortion of lower symmetry was looked for, except any that an order of spins or orbitals brings, so the crystal may be unstable against one.", "The hull is built from a list of measured and predicted phases of these elements, in the same method. Most of those were relaxed by a learned potential and then loosely by DFT, which in a few left the potential's cell as it was.", "In our tests the cohesive energies of 22 transition metals missed by 0.4 eV per atom on average, and a compound carries its elements' errors in proportion.", "The formation energy leaves out zero-point energy, which matters with so much hydrogen.", "A label such as Ce1 counts that element's sites, in the structure's order.", "The formation energy is relative to fcc Ce, fcc Cu, black P (measured enthalpies usually start from red P or else from white P, which lies higher) and H₂ molecules.", "r²SCAN leaves the 4f electron of trivalent Ce at the Fermi level, which can make an insulator a metal. A partly filled 4f shell has several states in r²SCAN, and a calculation can end in one that is up to 0.1 eV per atom above the lowest.", "r²SCAN can give a metal moments that are too large, or that the real one lacks, and can choose the wrong order.", "The moment on Ce is the spin alone, without the orbital moment, which opposes the spin and is usually larger."], "caution": "Some of these results are doubtful; see the notes after them.", "structure": {"cell": {"a": 4.021, "c": 8.714}, "sites": [["Ce", "1a", 0, 0, 0], ["Ce", "1b", 0, 0, 0.5], ["Cu", "2d", "1/3", "2/3", 0.2432], ["P", "2d", "1/3", "2/3", 0.7142], ["H", "2d", "1/3", "2/3", 0.0514]], "relaxed_in": "r²SCAN", "before_relaxation": {"source": "a calculated one, made by putting other elements into a structure from the Materials Project or the Crystallography Open Database and relaxing it with the learned potential PET-OMat", "space_group": "P-3m1", "cell": {"a": 3.985, "c": 8.595}, "sites": [["Ce", "1a", 0, 0, 0], ["Ce", "1b", 0, 0, 0.5], ["Cu", "2d", "1/3", "2/3", 0.2465], ["P", "2d", "1/3", "2/3", 0.7166], ["H", "2d", "1/3", "2/3", 0.0481]]}}, "values": {"formation_energy_eV_per_atom": -0.968, "energy_above_hull_meV_per_atom": 0, "cohesive_energy_eV_per_atom": 4.36, "band_gap_eV": 0.0, "states_at_fermi_level_per_eV_per_atom": 0.29, "unenhanced_sommerfeld_coefficient_mJ_per_K2_per_mol_of_atoms": 0.67, "density_g_per_cm3": 6.41, "volume_Å3_per_atom": 15.25, "magnetic_order": "antiferromagnetic", "kind_of_order_is_decided_in_this_method": true, "net_moment_μB_per_formula_unit": 0.0, "dimensions_of_bonding": 3, "is_polar": false, "nearest_neighbours_Å": {"Cu–H": 1.67, "Cu–P": 2.35, "Ce–H": 2.36, "Ce–P": 2.98}, "neighbours": {"Ce1": "6 H at 2.36 Å and 6 Cu at 3.14 Å", "Ce2": "6 P at 2.98 Å and 6 Cu at 3.22 Å [CeP₆ octahedron, angles 85 to 95°]", "Cu": "1 H at 1.67 Å, 3 P at 2.35 Å and 6 Ce (3 at 3.14 and 3 at 3.22 Å)", "P": "3 Cu at 2.35 Å and 3 Ce at 2.98 Å", "H": "1 Cu at 1.67 Å and 3 Ce at 2.36 Å"}, "lowest_mixture_of_other_formulas": [{"formula": "CeP", "space_group": "Fm-3m", "share_of_atoms": 0.5, "formation_energy_eV_per_atom": -1.767, "structure_is_from": "the Materials Project"}, {"formula": "Cu", "share_of_atoms": 0.25}, {"formula": "H2", "share_of_atoms": 0.25}], "energy_above_that_mixture_meV_per_atom": -84}, "notes_on_the_results": {"notes": ["The states at the Fermi level are averaged over about 0.1 eV. Its bands overlap so little that this average may be what gives it most of them, so they and the Sommerfeld coefficient are only rough.", "Through its 6 H, Ce1 shares edges with 6 Ce, and corners with 6 Cu. Through its 6 P, Ce2 shares edges with 6 Ce and 6 Cu, and corners with 6 Cu. Through its 3 P and 1 H, Cu shares edges with 3 Ce, and corners with 6 Ce and 6 Cu (Cu–P–Cu 118°).", "Another structure of this formula, one from Alexandria in space group P4/nmm, lies 45 meV per atom above the crystal.", "It has no gap, as the valence and conduction bands overlap, by at least 0.05 eV."]}, "run_times": {"relaxation_and_ground_state": ["r²SCAN single point, 5 runs (spin-polarised): from 32 s (8 atoms, 72 k-points) to 88 s (16 atoms, 150 k-points, light settings) on 4 vCPUs (AMD EPYC), summing to 5.0 min.", "r²SCAN single point, 14 runs (spin-polarised): from 48 s (8 atoms, 882 k-points) to 27 min (32 atoms, 180 k-points) on 16 vCPUs (AMD EPYC), summing to 1.7 h.", "r²SCAN relaxation, 6 runs (spin-polarised): from 2.0 min (8 atoms, 450 k-points, 8 steps) to 17 min (32 atoms, 96 k-points, 7 steps) on 16 vCPUs (AMD EPYC), summing to 38 min.", "r²SCAN relaxation, 2 runs (32 atoms, spin-polarised, 6 steps): 18 min (96 k-points) and 70 min (180 k-points) on 32 vCPUs (AMD EPYC).", "r²SCAN single point (8 atoms, 300 k-points, light settings): 9 s on 4 vCPUs (AMD EPYC).", "r²SCAN single point, with its SCF unconverged (16 atoms, 200 k-points, spin-polarised, light settings): 2.3 min on 16 vCPUs (AMD EPYC).", "r²SCAN single point with band energies, 4 runs (32 atoms, 216 k-points, spin-polarised): from 7.3 min (bands at 27 k-points) to 8.2 min (bands at 148 k-points) on 16 vCPUs (AMD EPYC), summing to 31 min.", "Together these used 94 vCPU-hours."]}}